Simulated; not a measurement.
{"formula": "C12H8MnN2Se3Sn", "space_group": "P-1", "property": "magnetocrystalline anisotropy and orbital moments", "method": {"name": "r²SCAN with spin–orbit coupling, in the projected form, by second variation", "program": "dft", "known_error": "On insulators with first-row d³ or high-spin d⁵ ions in our tests, it missed the measured anisotropy by up to 0.35 meV per magnetic atom. On eight of those in the DFT code, second variation missed by up to 0.13 meV, which was half of that crystal's measured value, and gave the wrong sign for one with a tiny anisotropy. r²SCAN has no unique form for spins that can tilt. On 60 random magnets with small cells, in the DFT code but with older PAW data and coarser k-meshes, the spin–orbit part in its multicollinear form, which we trust less, differed from the projected form's by a median of 21%, and had the other sign for 6. In the projected form, second variation came within 10% of self-consistent runs for 56 of the 58 of those that had both."}, "notes": ["These values belong to the calculated collinear order, which may well not be the real one, and another order would have others.", "The anisotropy is for 0 K, and includes the dipolar energy. We haven't tested the orbital moments against measurements.", "The remaining notes are on the crystal's structure and ground state.", "Without a U, the gap in r²SCAN+rVV10 of a compound with moments on an open d shell can be several times too narrow.", "r²SCAN+rVV10 can choose the wrong magnetic order, or give one to a crystal that really has none."], "caution": "Some of these results are doubtful; see the notes after them.", "structure": {"cell": {"a": 9.719, "b": 10.041, "c": 10.085, "alpha": 117.22, "beta": 112, "gamma": 96.56}, "sites": [["N", "2i", 0.0287, 0.1584, 0.4112], ["N", "2i", 0.1837, 0.3298, 0.7548], ["H", "2i", 0.0892, 0.1276, 0.9953], ["H", "2i", 0.1106, 0.7818, 0.1479], ["H", "2i", 0.1325, 0.8823, 0.8168], ["H", "2i", 0.2277, 0.5197, 0.9843], ["H", "2i", 0.3209, 0.8325, 0.4197], ["H", "2i", 0.4349, 0.4569, 0.1587], ["H", "2i", 0.4633, 0.9894, 0.7345], ["H", "2i", 0.5038, 0.2197, 1.0116], ["Mn", "2i", 0.0156, 0.3878, 0.5866], ["Sn", "2i", 0.3174, 0.5206, 0.458], ["C", "2i", 0.0216, 0.0621, 0.8576], ["C", "2i", 0.0472, 0.9255, 0.7581], ["C", "2i", 0.0888, 0.8879, 0.2218], ["C", "2i", 0.1369, 0.1092, 0.4905], ["C", "2i", 0.1729, 0.9746, 0.4005], ["C", "2i", 0.2198, 0.2008, 0.6728], ["C", "2i", 0.2601, 0.4171, 0.9235], ["C", "2i", 0.2934, 0.9342, 0.4923], ["C", "2i", 0.3363, 0.1558, 0.76], ["C", "2i", 0.372, 0.0212, 0.6655], ["C", "2i", 0.3757, 0.3806, 0.0208], ["C", "2i", 0.4136, 0.2496, 0.939], ["Se", "2i", 0.0949, 0.4828, 0.2047], ["Se", "2i", 0.2272, 0.6357, 0.6779], ["Se", "2i", 0.4107, 0.2844, 0.4298]], "relaxed_in": "r²SCAN+rVV10", "starting_structure": "a measured one from the Crystallography Open Database"}, "values": {"anisotropy_constant_MJ_per_m3": 0.039, "anisotropy_energy_meV_per_magnetic_atom": 0.093, "easy_axis": "[0.12 0.56 1]", "hard_axis": "[0.71 1 0.19]", "direction_is_clear_of_the_known_error": false, "orbital_moments_μB": {"spins along [0.12 0.56 1]": {"Mn": 0.011}, "spins along [1 −0.28 0.48]": {"Mn": 0.01}}}, "ground_state": {"method": "r²SCAN+rVV10", "program": "dft", "energy_above_hull_meV_per_atom": 157, "magnetic_order": "antiferromagnetic"}, "notes_on_the_results": {"notes": ["In the calculated order, spins are opposed in all of the Mn–Mn pairs at 3.40 Å. The real crystal's pattern can be another.", "Spin–orbit coupling is added to the collinear state by second variation. In r²SCAN the spin moments within atomic spheres are Mn ±4.11 μB. Without spin–orbit coupling, and on a rough k-mesh, the gap is about 1.3 eV.", "The easiest direction comes out as [0.12 0.56 1]. Spins along [1 −0.28 0.48] cost 0.093 meV per magnetic atom more, and along [0.71 1 0.19], the hardest, 0.391. The barrier between the first two is K = 0.0392 MJ/m³. In our tests on insulators semilocal functionals have missed by as much as this K, so which direction is easiest is in some doubt.", "In meV per magnetic atom, the energy along [1 −0.28 0.48] less that along [0.12 0.56 1] is made of +0.084 from spin–orbit coupling in second variation and +0.009 from the dipolar fields between the atoms (without a sample's shape). Half the change in each element's spin–orbit energy is N +0.000, H +0.000, Mn +0.040, Sn +0.012, C +0.000, Se +0.033. That splits what two elements cause together equally between them, and would add up to the first part if second order were exact.", "Orbital moments are means over a site's atoms, projected on orthogonalised (Löwdin) atomic orbitals, in second variation, and positive where parallel to the atom's spin.", "The dipolar part is summed over the spin density of the run without spin–orbit coupling. It leaves out each atom's field on itself, taking an atom to be all the points that lie nearest to it. With touching spheres as the atoms, it would be +0.011 meV per magnetic atom, in place of +0.009.", "In its projected form, r²SCAN sees the spin density only along the direction that is being tested, so a tilt of the spins away from that direction has no exchange field.", "The finest k-mesh has 144 points, with a smearing of 0.05 eV. The directions are compared by their free energies at that smearing. The PAW data and the cutoff, of 561 eV, are the defaults of the DFT code."]}, "run_times": {"this_property": ["r²SCAN single point (54 atoms, 18 k-points, spin-polarised): 34 s on 8 vCPUs (Intel Xeon).", "NumPy and SciPy, dipolar sum over the spin density: 43 s on 8 vCPUs (Intel Xeon).", "r²SCAN single point with force-theorem magnetic anisotropy, continued from the converged state, 2 runs (54 atoms, 18 k-points, spin-polarised): 1.8 min and 6.9 min (144-point k-mesh for the non-self-consistent bands) on 8 vCPUs (Intel Xeon).", "Together these used 80 vCPU-minutes."]}}